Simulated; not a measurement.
{"formula": "LaB6", "space_group": "Pm-3m", "property": "surface energy and work function", "of": {"face": "(1 0 0)", "terminations": ["La, with B at 0.83 Å beneath it as cut", "B, with 4 B at 1.25 Å beneath it as cut"]}, "method": {"name": "r²SCAN on a slab", "program": "dft", "known_error": "In our r²SCAN tests, work functions were 0.2 eV too low on average and up to 0.7 (37 faces of 16 crystals), and five elements' mean surface energies within 21% of measurement; compounds' are untested."}, "notes": ["The surface stress is rough: in our test on one face of a metal, it went from 0.8 to 1.9 N/m with the mesh and the thickness.", "The cut breaks 69.6 La–B (3.05 Å) and 5.8 B–B (1.66 Å) bonds per nm², for the two new faces together.", "The slab's two sides differ, so its energy and stress are their means, and any pair of numbers is in the order of the terminations.", "The slab is bare and stoichiometric. A learned potential (PET-OMat) chose its cut and starting positions, from which r²SCAN relaxed it, with its middle held. A reconstruction may have been missed, and no other thickness was tried."], "values": {"mean_surface_energy_J_per_m2": 2.67, "work_function_eV": [2.03, 3.7], "mean_tensile_surface_stress_averaged_over_directions_N_per_m": -1.3, "outer_atoms_move_out_from_slab_middle_A": [{"La": -0.29}, {"B": -0.26}]}, "measured": ["The measured work function is about 2.66 eV, by thermionic emission (quoted by Zhukova et al., arXiv:1811.00104, 2018).", "The measured work function is 2.57 eV, on the (100) face, at room temperature, by field-emission retarding potential, on a single crystal (Swanson et al., RADC-TR-82-12, 1982).", "The measured work function is 2.65 eV, on the (110) face, of composition LaB₅.₈₆, at room temperature, by field-emission retarding potential, on a single crystal (Swanson et al., RADC-TR-82-12, 1982).", "The measured work function is 2.2 ± 0.1 eV, for the clean (210) face, at room temperature, by ultraviolet spectroscopy, on a single crystal (from a paper on the web site osti.gov).", "A measured value depends on the face, and on how clean and flat the surface was.", "Measured: work function 2.68 eV (single crystal, (100) face, 300 K, field-emission retarding potential).", "Measured: work function 2.6 eV (single crystal, (100) face)."], "structure": {"cell": {"a": 4.153}, "sites": [["La", "1a", 0, 0, 0], ["B", "6f", 0.2, 0.5, 0.5]], "relaxed_in": "r²SCAN", "starting_structure": "a measured one from the Crystallography Open Database", "slab": {"atoms": 28, "thickness_A": 16.6, "surface_cell": {"a": 4.15, "b": 4.15, "gamma": 90.0}}}, "ground_state": {"method": "r²SCAN", "program": "dft", "energy_above_hull_meV_per_atom": 0, "magnetic_order": "none"}, "notes_on_the_results": {"notes": ["Another cut of this face gives 2.47 J/m²."]}, "run_times": {"this_property": ["The learned potential PET-OMat, first guess at the structure, which DFT may not use (7 atoms): 9 s on 4 vCPUs (AMD EPYC).", "The learned potential PET-OMat, screening and relaxations of candidate slabs, 3 runs (at most 112 atoms): from 66 s (1 face) to 3.2 min (7 faces) on 16 vCPUs (AMD EPYC), summing to 5.5 min.", "r²SCAN relaxation in a fixed cell, 4 runs (cell with vacuum): from 11 s (35 atoms, 49 k-points, 4 steps) to 28 s (56 atoms, 35 k-points, 5 steps) on 16 vCPUs (AMD EPYC), summing to 69 s.", "r²SCAN single point, 6 runs: from 10 s (35 atoms, 100 k-points, cell with vacuum) to 33 s (56 atoms, 70 k-points, cell with vacuum) on 16 vCPUs (AMD EPYC), summing to 1.7 min.", "r²SCAN single point, 2 runs (7 atoms): 12 s (3,136 k-points) and 25 s (2,800 k-points) on 4 vCPUs (AMD EPYC).", "Together these used 2.3 vCPU-hours.", "These runs were for 4 cuts of its faces together."]}}